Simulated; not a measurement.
{"formula": "ZnSnAsP", "space_group": "I2_12_12_1", "property": "relaxed structure and formation energy", "method": {"name": "r²SCAN", "program": "dft", "known_error": "On compounds other than oxides and halides in our tests, it missed measured formation enthalpies by 0.06 eV per atom and volumes by 1.6% on average. Its competing phases and elements may have used one too. Put on one zero, their energies agreed within 0.13 meV per atom in nine of ten, but about one magnetic run in fifty ended in another state."}, "notes": ["A learned potential took the relaxation's first steps, and DFT finished it. No distortion of lower symmetry was looked for, except any that an order of spins or orbitals brings, so the crystal may be unstable against one.", "The values with spin–orbit coupling rest on a further run, with no atom moved. All the others leave it out.", "The hull is built from a list of measured and predicted phases of these elements, in the same method. Most of those were relaxed by a learned potential and then loosely by DFT, which in a few left the potential's cell as it was.", "Our list of phases has no other structure of this formula, so none was compared."], "structure": {"cell": {"a": 5.737, "b": 5.766, "c": 11.557}, "sites": [["Zn", "4c", 0, 0.25, 0.1164], ["Sn", "4c", 0, 0.25, 0.6236], ["As", "4a", 0.779, 0, 0.25], ["P", "4b", 0.25, 0.0169, 0]], "relaxed_in": "r²SCAN", "before_relaxation": {"source": "a calculated one, made by putting other elements into a structure from the Materials Project or the Crystallography Open Database and relaxing it with the learned potential PET-OMat", "space_group": "I2_12_12_1", "cell": {"a": 5.795, "b": 5.84, "c": 11.698}, "sites": [["Zn", "4c", 0, 0.25, 0.1155], ["Sn", "4c", 0, 0.25, 0.6235], ["As", "4a", 0.7792, 0, 0.25], ["P", "4b", 0.25, 0.0155, 0]]}}, "values": {"formation_energy_eV_per_atom": -0.263, "energy_above_hull_meV_per_atom": 5, "cohesive_energy_eV_per_atom": 3.01, "band_gap_eV": 0.76, "gap_is_direct": true, "least_direct_gap_eV": 0.76, "density_g_per_cm3": 5.04, "volume_Å3_per_atom": 23.89, "magnetic_order": "none", "formation_energy_with_spin_orbit_eV_per_atom": -0.261, "band_gap_with_spin_orbit_eV": 0.7, "least_direct_gap_with_spin_orbit_eV": 0.7, "dimensions_of_bonding": 3, "is_polar": false, "nearest_neighbours_Å": {"Zn–P": 2.38, "Zn–As": 2.46, "Sn–P": 2.54}, "neighbours": {"Zn": "2 P at 2.38 Å and 2 As at 2.46 Å [ZnP₂As₂ tetrahedron, angles 102 to 112°]", "Sn": "2 P at 2.54 Å and 2 As at 2.60 Å [SnP₂As₂ tetrahedron]", "As": "2 Zn at 2.46 Å and 2 Sn at 2.60 Å", "P": "2 Zn at 2.38 Å and 2 Sn at 2.54 Å"}, "shortest_distances_of_other_pairs_Å": {"Zn–Zn": 3.93}, "lowest_mixture_of_other_formulas": [{"formula": "ZnSnAs2", "space_group": "I-42d", "share_of_atoms": 0.5, "formation_energy_eV_per_atom": -0.261, "structure_is_from": "the Materials Project"}, {"formula": "ZnSnP2", "space_group": "I-42d", "share_of_atoms": 0.5, "formation_energy_eV_per_atom": -0.275, "structure_is_from": "the Materials Project"}], "energy_above_that_mixture_meV_per_atom": 5}, "notes_on_the_results": {"notes": ["Through its 2 As and 2 P, Zn shares corners with 4 Zn (Zn–P/As–Zn 111 to 118°) and 8 Sn. Through its 2 As and 2 P, Sn shares corners with 8 Zn and 4 Sn (Sn–P/As–Sn 104 to 106°).", "The formation energy is relative to hcp Zn, grey Sn, black As (not its usual form) and black P (measured enthalpies usually start from red P or else from white P, which lies higher).", "No moments survive from a start with parallel spins.", "The band gap is direct, at Γ.", "At its size, the gap in r²SCAN is typically 20 to 40% too narrow, by our tests, and can be under half the real one."]}, "run_times": {"relaxation_and_ground_state": ["r²SCAN single point, 4 runs (8 atoms): from 8 s (72 k-points) to 20 s (256 k-points) on 4 vCPUs (AMD EPYC), summing to 56 s.", "r²SCAN relaxation (8 atoms, 96 k-points, 5 steps): 19 s on 4 vCPUs (AMD EPYC).", "r²SCAN single point with band energies, 2 runs (8 atoms, 128 k-points): 9 s (bands at 4 k-points) and 30 s (bands at 115 k-points) on 4 vCPUs (AMD EPYC).", "r²SCAN+SOC single point with band energies (8 atoms, 72 k-points, bands at 9 k-points): 10 s on 16 vCPUs (AMD EPYC).", "Together these used 10 vCPU-minutes."]}}